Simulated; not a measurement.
{"material": "BeO with Zn on 50% of the cation sites, stress-free", "wanted": "its permittivity, stiffness and piezoelectric constants", "series": ["BeO with n Zn on cation sites, in a cell of 48 formula units, stress-free: the number n changes"], "method": "Plane-wave PAW DFT in our DFT code, at 0 K, in a neutral periodic cell of 48 formula units, Be24Zn24O48, with a smooth cutoff centred at 570 eV (510 in HSE06). Structures were searched with the learned potential PET-MAD, and relaxed on the forces of r²SCAN+rVV10. The cations are in one fixed quasi-random arrangement. The cell's a and c are relaxed, and it keeps its hexagonal shape. Values in r²SCAN, PBEsol, LDA and HSE06 are each relaxed again in that functional, on its own lattice. Gaps are between the last filled and the first empty level on four k-points that include Γ, after a search for lower electronic states. Optical permittivities and Born charges are by perturbation theory, on k-points that our DFT code refines. The ions' harmonic response, the stiffness and the Berry phases are by finite differences on the k-point (¼, ¼, ¼), and in HSE06 on those four points.", "definitions": "Permittivities are relative and at fixed strain, stiffnesses are at fixed field, and piezoelectric constants are the proper ones. All are those of one domain, with no part from moving walls, hopping defects or a change of phase. Axis 3 is c, from a cation to the anion that it bonds along c, and the tensors are averaged about it. d33f = e33/C33 and e31f = e31 − e33·C13/C33 are a clamped film's, kt² = e33²/(e33² + ε₀·ε33·C33), and the sound speed is the longitudinal one at open circuit. The effective polar frequency is that at which one vibration with all the Born charges' strength would give the ions' part of the permittivity. The shifts are means along axis 3, for a field or a strain along it, and linearity is tested only there. Coordinations are Hoppe's effective ones.", "known_errors": ["Mean errors of r²SCAN+rVV10 against measurements at room temperature, with marks that were set beforehand: undoped wurtzites' stiffness, 5% on 15 values (mark 10%); undoped wurtzites' piezoelectric constants, 17% on 6 values (mark 20%); undoped wurtzites' static permittivity, 8% on 5 values (mark 15%); d33 in wurtzite alloys other than AlScN, 57% on 4 values (mark 30%), which misses; their gain in d33, 37% on 6 changes with doping (mark 50%); wurtzites' optical permittivity, 12% on 11 values (mark 10%) and 37% on 5 changes with doping (mark 50%), which misses.", "Most alloys' measured values are films' or resonators', and laboratories differ by up to about half, so that error may not all be the method's. Strained films, GaN's piezoelectric constants and hosts other than AlN, GaN and ZnO weren't checked against measurements.", "Against denser k-meshes, in three alloys, the semilocal permittivities, stiffnesses and e33 moved by 0.2% at most, and the shears' e by under 2%.", "In 8 polar cells VASP, along our DFT code's patterns of shifts, differed on average by 12.6% in the ions' part of ε33, 1.2% in e33 and 0.3% in C33.", "In 12 nitride alloys, the standard deviation between two or three quasi-random arrangements was 0 to 8% in e33, 1 to 12% in d33f and 0 to 5% in ε33."], "phases": {"wurtzite": {"static_permittivity_33": {"r²SCAN+rVV10": 9.27, "r²SCAN": 9.41, "PBEsol": 9.74, "LDA": 9.17, "HSE06": 9.35}, "static_permittivity_11": {"r²SCAN+rVV10": 8.49, "r²SCAN": 8.68, "PBEsol": 8.9, "LDA": 8.43, "HSE06": 8.87}, "optical_permittivity_33": {"r²SCAN+rVV10": 3.62, "r²SCAN": 3.6, "PBEsol": 3.94, "LDA": 3.87, "HSE06": 3.42}, "optical_permittivity_11": {"r²SCAN+rVV10": 3.54, "r²SCAN": 3.52, "PBEsol": 3.84, "LDA": 3.78, "HSE06": 3.36}, "e33_C_per_m2": {"r²SCAN+rVV10": 1.15, "r²SCAN": 1.08, "PBEsol": 1.08, "LDA": 1.15, "HSE06": 1.05}, "e31_C_per_m2": {"r²SCAN+rVV10": -0.45, "r²SCAN": -0.42, "PBEsol": -0.43, "LDA": -0.46, "HSE06": -0.39}, "e15_C_per_m2": {"r²SCAN+rVV10": -0.3, "r²SCAN": -0.25, "PBEsol": -0.29, "LDA": -0.33, "HSE06": -0.16}, "d33_pm_per_V": {"r²SCAN+rVV10": 6.0, "r²SCAN": 5.7, "PBEsol": 5.9, "LDA": 5.8, "HSE06": 5.5}, "d31_pm_per_V": {"r²SCAN+rVV10": -2.8, "r²SCAN": -2.6, "PBEsol": -2.8, "LDA": -2.8, "HSE06": -2.5}, "d15_pm_per_V": {"r²SCAN+rVV10": -4.3, "r²SCAN": -3.6, "PBEsol": -4.4, "LDA": -4.7, "HSE06": -2.3}, "d33f_pm_per_V": {"r²SCAN+rVV10": 3.83, "r²SCAN": 3.66, "PBEsol": 3.75, "LDA": 3.65, "HSE06": 3.62}, "e31f_C_per_m2": {"r²SCAN+rVV10": -0.9, "r²SCAN": -0.83, "PBEsol": -0.84, "LDA": -0.9, "HSE06": -0.79}, "thickness_coupling_kt2_percent": {"r²SCAN+rVV10": 5.1, "r²SCAN": 4.5, "PBEsol": 4.5, "LDA": 4.9, "HSE06": 4.4}, "C33_GPa": {"r²SCAN+rVV10": 300, "r²SCAN": 296, "PBEsol": 290, "LDA": 315, "HSE06": 291}, "C11_GPa": {"r²SCAN+rVV10": 277, "r²SCAN": 274, "PBEsol": 263, "LDA": 281, "HSE06": 275}, "C12_GPa": {"r²SCAN+rVV10": 131, "r²SCAN": 127, "PBEsol": 123, "LDA": 134, "HSE06": 124}, "C13_GPa": {"r²SCAN+rVV10": 116, "r²SCAN": 113, "PBEsol": 110, "LDA": 120, "HSE06": 110}, "C44_GPa": {"r²SCAN+rVV10": 70, "r²SCAN": 70, "PBEsol": 66, "LDA": 70, "HSE06": 72}, "sound_speed_along_c_km_per_s": {"r²SCAN+rVV10": 8.05, "r²SCAN": 8.01, "PBEsol": 7.91, "LDA": 8.12, "HSE06": 7.94}, "gap_eV": {"r²SCAN+rVV10": 3.06, "r²SCAN": 3.09, "PBEsol": 2.47, "LDA": 2.63, "HSE06": 4.37}, "lattice_constants_A": {"r²SCAN+rVV10": [2.966, 4.757], "r²SCAN": [2.975, 4.768], "PBEsol": [2.969, 4.772], "LDA": [2.934, 4.724], "HSE06": [2.98, 4.762]}, "what_explains_them_in_r²SCAN+rVV10": {"c_over_a": 1.604, "mean_u": 0.3795, "least_and_most_buckling_of_a_column_A": [0.41, 0.76], "volume_per_cation_site_A3": 18.13, "density_g_per_cm3": 4.873, "by_element": {"Be": {"coordination": 3.9, "bond_A": 1.669, "bader_charge_e": 1.76, "born_charge_11_33_e": [1.9, 1.95], "shift_against_O_pm_per_MV_per_cm": 0.23, "shift_against_O_pm_per_percent_of_strain": 0.25}, "Zn": {"coordination": 4.0, "bond_A": 1.949, "bader_charge_e": 1.29, "born_charge_11_33_e": [1.99, 2.08], "shift_against_O_pm_per_MV_per_cm": 0.33, "shift_against_O_pm_per_percent_of_strain": 1.63}, "O": {"coordination": 3.3, "bond_A": 1.748, "bader_charge_e": -1.52, "born_charge_11_33_e": [-1.94, -2.02]}}, "largest_shear_stress_that_the_held_shape_leaves_GPa": 0.5, "effective_polar_frequency_11_33_per_cm": [507, 490], "ions'_part_of_the_permittivity_33": {"linear": 5.65, "between fields of ±1 MV/cm": 5.65}, "with_the_ions_clamped": {"e33_C_per_m2": -0.6, "C33_GPa": 399}, "ions'_part_of_e33_C_per_m2": {"linear": 1.75, "between strains of ±0.5%": 1.75}}}}, "changes": {"from": "BeO, stress-free", "the wurtzite phase's static permittivity along c": {"r²SCAN+rVV10": 1.84, "r²SCAN": 1.91, "PBEsol": 2.08, "LDA": 1.86, "HSE06": 1.9, "methods_agree_on_the_sign": "yes"}, "the wurtzite phase's e33, in C/m²": {"r²SCAN+rVV10": 0.87, "r²SCAN": 0.85, "PBEsol": 0.71, "LDA": 0.7, "HSE06": 0.8, "methods_agree_on_the_sign": "yes"}, "the wurtzite phase's d33 with its plane clamped, in pm/V": {"r²SCAN+rVV10": 3.27, "r²SCAN": 3.19, "PBEsol": 2.97, "LDA": 2.76, "HSE06": 3.11, "methods_agree_on_the_sign": "yes"}, "the wurtzite phase's thickness coupling kt², in %": {"r²SCAN+rVV10": 4.9, "r²SCAN": 4.3, "PBEsol": 4.1, "LDA": 4.3, "HSE06": 4.2, "methods_agree_on_the_sign": "yes"}, "the wurtzite phase's C33, in GPa": {"r²SCAN+rVV10": -206, "r²SCAN": -205, "PBEsol": -185, "LDA": -191, "HSE06": -211, "methods_agree_on_the_sign": "yes"}}, "r²SCAN+rVV10_structure_of_the_wurtzite_phase": {"cell_A": [[8.899, 0.0, 0.0], [0.0, 10.276, 0.0], [0.0, 0.0, 9.515]], "fractional_positions": {"Be": "0.9927 0.0103 0.9969; 0.1598 0.2418 0.9885; 0.9888 0.0217 0.5007; 0.1474 0.2584 0.5075; 0.9911 0.1747 0.7448; 0.1501 0.4066 0.7483; 0.9896 0.6682 0.2666; 0.9903 0.4860 0.5144; 0.9945 0.6515 0.7469; 0.3378 0.1821 0.2575; 0.5057 0.4136 0.2538; 0.5173 0.2560 0.4974; 0.5170 0.9294 0.2601; 0.5142 0.9212 0.7463; 0.8325 0.2507 0.9753; 0.6794 0.0141 0.4986; 0.8340 0.2526 0.5141; 0.6733 0.1669 0.7349; 0.8295 0.4119 0.7454; 0.6665 0.4907 0.9915; 0.8348 0.9221 0.2642; 0.6774 0.4882 0.5089; 0.8348 0.6942 0.5173; 0.6810 0.6543 0.7516", "Zn": "0.9962 0.1703 0.2480; 0.1571 0.4108 0.2520; 0.9860 0.4882 0.9935; 0.1491 0.7538 0.0089; 0.1612 0.9329 0.2447; 0.1448 0.7592 0.4957; 0.1574 0.9231 0.7528; 0.3432 0.0072 0.0104; 0.5064 0.2482 0.0011; 0.3408 0.0155 0.4877; 0.3296 0.1674 0.7325; 0.5038 0.4145 0.7427; 0.3240 0.4864 0.0046; 0.5149 0.7499 0.9925; 0.3367 0.6720 0.2562; 0.3333 0.4855 0.4956; 0.5238 0.7628 0.5085; 0.3331 0.6678 0.7441; 0.6834 0.0061 0.9984; 0.6713 0.1669 0.2537; 0.8244 0.4170 0.2583; 0.8381 0.7516 0.0097; 0.6671 0.6659 0.2516; 0.8352 0.9095 0.7254", "O": "0.9710 0.9977 0.1721; 0.1841 0.2375 0.1696; 0.9931 0.1799 0.4523; 0.1352 0.4083 0.4550; 0.9967 0.0298 0.6740; 0.1413 0.2567 0.6808; 0.9957 0.1686 0.9293; 0.1560 0.3899 0.9253; 0.9921 0.5238 0.1943; 0.1418 0.7442 0.2171; 0.9792 0.6411 0.4427; 0.1406 0.9434 0.4489; 0.9928 0.4908 0.6928; 0.1363 0.7404 0.6983; 0.9956 0.6579 0.9141; 0.1495 0.9367 0.9595; 0.3614 0.0204 0.2178; 0.4873 0.2611 0.2059; 0.3286 0.2022 0.4367; 0.5303 0.4094 0.4378; 0.3553 0.9794 0.6901; 0.5210 0.2401 0.6683; 0.3160 0.1794 0.9344; 0.5154 0.4259 0.9415; 0.3519 0.4890 0.2138; 0.5013 0.7813 0.1992; 0.3380 0.6736 0.4629; 0.5324 0.9364 0.4302; 0.3049 0.4815 0.7007; 0.5342 0.7539 0.7125; 0.3281 0.6671 0.9518; 0.5091 0.9246 0.9164; 0.6745 0.9850 0.1998; 0.8305 0.2556 0.1499; 0.6761 0.1753 0.4563; 0.8329 0.4083 0.4628; 0.6568 0.0101 0.6764; 0.8321 0.2524 0.6879; 0.6839 0.1749 0.9101; 0.8107 0.4029 0.9202; 0.6465 0.4920 0.1716; 0.8499 0.7629 0.2157; 0.6850 0.6412 0.4541; 0.8371 0.9491 0.4379; 0.6853 0.5026 0.6817; 0.8364 0.7215 0.6809; 0.6798 0.6407 0.9272; 0.8603 0.9225 0.9291"}}, "run_times": ["one phase's search with PET-MAD, and its r²SCAN+rVV10 relaxations in our DFT code, 2 runs (96 atoms): 191 to 290 s each on 8 vCPUs (Intel Xeon).", "r²SCAN+rVV10 relaxations and responses to fields and strains, for 1 phase, in our DFT code (96 atoms): 720 s on 16 vCPUs (Intel Xeon).", "the phases relaxed again in r²SCAN, in our DFT code, with steps from PET-MAD (96 atoms): 47 s on 8 vCPUs (AMD EPYC).", "r²SCAN relaxations and responses to fields and strains, for 1 phase, in our DFT code (96 atoms): 852 s on 16 vCPUs (Intel Xeon).", "the phases relaxed again in PBEsol, in our DFT code, with steps from PET-MAD (96 atoms): 61 s on 8 vCPUs (Intel Xeon).", "PBEsol relaxations and responses to fields and strains, for 1 phase, in our DFT code (96 atoms): 944 s on 16 vCPUs (Intel Xeon).", "the phases relaxed again in LDA, in our DFT code, with steps from PET-MAD (96 atoms): 36 s on 8 vCPUs (Intel Xeon).", "LDA relaxations and responses to fields and strains, for 1 phase, in our DFT code (96 atoms): 597 s on 16 vCPUs (Intel Xeon).", "HSE06 relaxations and responses to fields and strains, for 1 phase, in our DFT code (96 atoms): 130 s on one H100."]}